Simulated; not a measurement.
{"formula": "CaPdZn2Ge", "space_group": "Imm2", "property": "electric field gradients and quadrupole couplings", "method": {"name": "r²SCAN", "program": "our DFT code", "known_error": "In our tests on 74 crystals, 83 quadrupole couplings of various elements lay typically 10% from the measured ones, and within 25% four times in five, though small ones can be far off."}, "notes": ["The gradients are for atoms at rest. Vzz is the tensor's principal value of largest size. A coupling is the size of eQVzz/h, for the isotope's tabulated quadrupole moment Q (Stone, IAEA, INDC(NDS)-0833, 2021). A site's number counts its element's sites in the structure's order.", "The gradient at Pd is what is left of large parts that cancel. In our repeats of gradients over 0.3 × 10²¹ V/m² that passed our other checks, our DFT code's and VASP's sizes differed by over a quarter at 3 of 36 sites of Pd and 12 of 55 of Pt."], "caution": "Some of these results are doubtful; see the notes after them.", "structure": {"cell": {"a": 4.164, "b": 4.239, "c": 10.512}, "sites": [["Ca", "2a", 0, 0, 0], ["Pd", "2b", 0, 0.5, 0.2589], ["Zn", "2a", 0, 0, 0.62], ["Zn", "2b", 0, 0.5, 0.7504], ["Ge", "2a", 0, 0, 0.3851]], "relaxed_in": "r²SCAN", "starting_structure": "a calculated one from the Alexandria database"}, "values": {"sites": {"Ca": {"Vzz_1e21_V_per_m2": -0.24, "asymmetry": 0.61, "isotope": "43Ca", "quadrupole_coupling_size_MHz": 0.237, "highest_NQR_line_MHz": 0.049}, "Pd": {"Vzz_1e21_V_per_m2": -1.94, "asymmetry": 0.42, "isotope": "105Pd", "quadrupole_coupling_size_MHz": 30.9, "highest_NQR_line_MHz": 8.99}, "Zn1": {"Vzz_1e21_V_per_m2": 1.22, "asymmetry": 0.99, "isotope": "67Zn", "quadrupole_coupling_size_MHz": 3.61, "highest_NQR_line_MHz": 0.956}, "Zn2": {"Vzz_1e21_V_per_m2": -1.03, "asymmetry": 0.15, "Vzz_axis": "along a", "isotope": "67Zn", "quadrupole_coupling_size_MHz": 3.04, "highest_NQR_line_MHz": 0.909}, "Ge": {"Vzz_1e21_V_per_m2": 4.62, "asymmetry": 0.0, "isotope": "73Ge", "quadrupole_coupling_size_MHz": 21.9, "highest_NQR_line_MHz": 3.65}}}, "ground_state": {"method": "r²SCAN", "program": "our DFT code", "energy_above_hull_meV_per_atom": 115, "magnetic_order": "none"}, "notes_on_the_results": {"notes": ["At Zn1, a coarser mesh of k-points changes the gradient by 8%.", "At Zn2, a coarser mesh of k-points changes the gradient by 5%.", "At Ca, Pd and Ge, a coarser mesh of k-points may change the gradient by up to a quarter, or by 0.04 × 10²¹ V/m² where it is small.", "Where the asymmetry is near 1, Vzz's sign and axis say little."]}, "run_times": {"this_property": ["Our DFT code, r²SCAN single point with electric field gradients (5 atoms, 4,320 k-points): 27 s on 16 vCPUs (AMD EPYC).", "Our DFT code, r²SCAN single point with electric field gradients (5 atoms, 1,944 k-points): 60 s on 4 vCPUs (Intel Xeon).", "Together these used 11 vCPU-minutes."]}}